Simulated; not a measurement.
{"formula": "CsSmGeS4", "space_group": "P2_12_12_1", "property": "band gap under pressure", "method": {"name": "r²SCAN+rVV10, from cells of slightly less and more volume with the shape and atoms relaxed, at 0 K", "program": "our DFT code", "known_error": "In our tests of r²SCAN on nine mostly stiff crystals without moments, the gap's dE/d ln V was on average 1.0 eV from the measured one and its dE/dP 7 meV per GPa, though a soft crystal's error per GPa can be many times that; none of those tests used our PAW files with 4f in the core."}, "notes": ["With 4f held in the core, the band edges are those of the other electrons, and the real crystal may have a 4f level between them.", "The remaining notes are on the crystal's structure and ground state.", "Sm is calculated as trivalent, with its 4f electrons held in the core, so their moment and levels are left out. Its PAW file is pslibrary's, regenerated with an added f projector that was set by agreement with VASP.", "Sm's empty 4f level may really lie below the conduction band, and narrow the gap.", "The gap in r²SCAN+rVV10 is usually too narrow, unless a real 4f level lies inside it."], "caution": "Some of these results are doubtful; see the notes after them.", "structure": {"cell": {"a": 6.478, "b": 6.766, "c": 17.681}, "sites": [["Cs", "4a", 0.0069, 0.0087, 0.0314], ["Sm", "4a", 0.2067, 0.0168, 0.7729], ["Ge", "4a", 0.2094, 0.5175, 0.1647], ["S", "4a", 0.0596, 0.0144, 0.4095], ["S", "4a", 0.0613, 0.2443, 0.6447], ["S", "4a", 0.0995, 0.7527, 0.6525], ["S", "4a", 0.106, 0.5763, 0.2818]], "relaxed_in": "r²SCAN+rVV10", "starting_structure": "a calculated one from the Materials Project"}, "values": {"gap_slope_with_pressure_meV_per_GPa": -60.6, "gap_slope_with_log_volume_eV": 1.56, "least_direct_gap_slope_with_log_volume_eV": null, "hydrostatic_bulk_modulus_GPa": 25.7}, "ground_state": {"method": "r²SCAN+rVV10", "program": "our DFT code", "energy_above_hull_meV_per_atom": 0, "band_gap_eV": 2.8, "magnetic_order_without_4f_moments": "none"}, "notes_on_the_results": {"notes": ["With 2% less and more volume (steps of 0.02 in ln V), and the shape and atoms relaxed, the pressure changes by +0.54 and −0.48 GPa, which is a bulk modulus of 25.7 GPa. Each 1% of volume changes a by 0.34%, b by 0.24% and c by 0.42%.", "The r²SCAN+rVV10 gap changes by −32 meV when squeezed and by +30 meV when stretched, so dE/d ln V is 1.56 eV and dE/dP is −60.6 meV per GPa.", "The least direct gap changes by −13 meV when squeezed and by −4 meV when stretched. Those make no single slope. The squeezed side alone gives a dE/d ln V of 0.64 eV and the stretched side −0.20, and neither counts as a result."]}, "run_times": {"this_property": ["Our DFT code, r²SCAN+rVV10 relaxation in a fixed cell, 6 runs (28 atoms, 60 k-points): from 29 s (3 steps) to 2.9 min (5 steps) on 16 vCPUs, summing to 11 min.", "Our DFT code, r²SCAN+rVV10 single point with band energies, 3 runs (28 atoms, 12 k-points): from 12 s (bands at 27 k-points) to 45 s (bands at 34 k-points) on 16 vCPUs, summing to 93 s.", "Together these used 3.3 vCPU-hours."]}}